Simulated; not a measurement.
{"formula": "La2Pd3Zn5", "space_group": "Ibam", "property": "plasma frequency and Fermi velocity", "method": {"name": "r²SCAN", "program": "The DFT code and BoltzTraP2 26.3.1", "known_error": "In our tests on 28 metals, its plasma frequencies missed the measured ones by 13% in the median and were mostly too high, most of all in the magnets Fe and FeSn, at 1.7 and 2.6 times the measured."}, "notes": ["BoltzTraP2 interpolated the bands from 1718 irreducible k-points. The sums over the Fermi surface are at 300 K, without spin–orbit coupling. The plasma frequency is Drude's, unscreened. All electrons are taken to have one mean free path λ, which isn't calculated. Correlations that make electrons heavier are left out."], "structure": {"cell": {"a": 10.512, "b": 12.106, "c": 6.072}, "sites": [["La", "8j", 0.2285, 0.1253, 0], ["Pd", "4a", 0, 0, 0.25], ["Pd", "8j", 0.1532, 0.3882, 0], ["Zn", "4b", 0.5, 0, 0.25], ["Zn", "8g", 0, 0.2804, 0.25], ["Zn", "8j", 0.1079, 0.8592, 0]], "relaxed_in": "r²SCAN", "starting_structure": "a calculated one from the Alexandria database"}, "values": {"plasma_frequency_eV": 3.53, "rms_fermi_velocity_1e5_m_per_s": 4.37, "resistivity_times_mean_free_path_1e-16_ohm_m2": 19.0, "lowest_plasma_frequency_eV": 3.27, "highest_plasma_frequency_eV": 3.77, "resistivity_times_mean_free_path_along_best_axis_1e-16_ohm_m2": 16.5, "resistivity_times_mean_free_path_along_worst_axis_1e-16_ohm_m2": 24.7}, "ground_state": {"method": "r²SCAN", "program": "dft", "energy_above_hull_meV_per_atom": 32, "magnetic_order": "none"}, "notes_on_the_results": {"notes": ["The plasma frequency is 3.77 eV along c, 3.53 along b and 3.27 along a, with a root mean square of 3.53. On their own k-mesh, these sums have 0.48 states per eV and atom at the Fermi level.", "The resistivity times λ is 16.5 × 10⁻¹⁶ Ω m² along c, 17.7 along b and 24.7 along a, with a harmonic mean of 19.0."]}, "run_times": {"this_property": ["r²SCAN single point with band energies, 10 runs (20 atoms, 144 k-points): from 20 s (bands at 51 k-points) to 4.8 min (bands at 859 k-points) on 16 vCPUs, summing to 23 min.", "BoltzTraP2, band interpolation and Boltzmann transport, 5 runs (20 atoms, 10 bands): from 3 s (51 irreducible k-points) to 20 s (1,718 irreducible k-points) on 4 vCPUs (AMD EPYC), summing to 36 s.", "Together these used 6.2 vCPU-hours."]}}